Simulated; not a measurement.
{"formula": "YSc2NpO8", "space_group": "Cmmm", "property": "spin–orbit splittings at the band edges", "method": {"name": "r²SCAN with spin–orbit coupling", "program": "dft", "known_error": "In our tests on 11 semiconductors with no atom heavier than tellurium, r²SCAN's split-off energies were typically 5% under the measured ones (in Carrier and Wei, arXiv:cond-mat/0403409), while its gaps are usually too narrow, and its spin splittings have had only one test against measurement (Sakano et al., arXiv:1205.3005)."}, "notes": ["The bands, and so the gap, were made self-consistent with spin–orbit coupling, with no atom moved.", "The crystal has an inversion, which with time reversal keeps every level twofold, so no band's spins are split.", "Coordinates of k are in the reciprocal axes of the conventional cell.", "The remaining notes are on the crystal's structure and ground state.", "Where empty 5f levels set the gap, that in r²SCAN can be far narrower than a hybrid functional's, and we haven't tested it against measurement.", "With spin–orbit coupling a gap in r²SCAN is usually too narrow, so it needn't be nearer the real one than the gap without."], "structure": {"cell": {"a": 6.865, "b": 6.886, "c": 6.758}, "sites": [["Y", "2a", 0, 0, 0], ["Sc", "4l", 0, 0.5, 0.2314], ["Np", "2d", 0, 0, 0.5], ["O", "4i", 0, 0.317, 0], ["O", "4j", 0, 0.2879, 0.5], ["O", "8o", 0.1946, 0, 0.2736]], "relaxed_in": "r²SCAN", "starting_structure": "a calculated one from the Alexandria database"}, "values": {"r²SCAN_gap_without_the_coupling_eV": 1.06, "r²SCAN_gap_with_the_coupling_eV": 0.92, "valence_top_at": "Γ", "conduction_bottom_at": "zone-boundary point k = (0, 1, 0.5)", "valence_spin_splitting_meV": 0, "valence_spin_splitting_coefficient_α_eV_Å": 0, "conduction_spin_splitting_meV": 0, "conduction_spin_splitting_coefficient_α_eV_Å": 0}, "ground_state": {"method": "r²SCAN", "program": "dft", "energy_above_hull_meV_per_atom": 88, "magnetic_order": "none"}, "notes_on_the_results": {"notes": ["Without the coupling, neither edge is a threefold level that lies clear of the other bands, so no split-off energy is given."]}, "run_times": {"this_property": ["r²SCAN+SOC single point with band energies (12 atoms, 72 k-points, with a search for the band edges over many further k-points): 1.8 min on 16 vCPUs (Intel Xeon)."]}}